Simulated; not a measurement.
{"formula": "Ba(BF4)(PF6)", "space_group": "P-62m", "property": "Pockels effect", "method": {"name": "r²SCAN perturbation theory for χ⁽²⁾, the Raman tensors, the Born charges and the vibrations at Γ, in a clamped cell at 0 K and at low optical frequency", "program": "The DFT code, with our own scripts for combining those by Veithen, Gonze and Ghosez's formula", "known_error": "In our tests of χ⁽²⁾, from which the electrons' part follows, on 17 crystals with gaps over 1.5 eV in r²SCAN, a main entry was typically 15% from the one measured with infrared light and at worst 3 times it, in NaNO₂, and small entries were far rougher."}, "notes": ["The electrons' response keeps r²SCAN's own gap, which is about 8.6 eV on its k-mesh, though a mesh can miss the band edges. The electrons' part of r doesn't rest on the vibrations, and is given for its own best directions.", "The remaining notes are on the crystal's structure and ground state.", "The gap of a halide in r²SCAN is typically 25 to 35% too narrow, by our tests."], "values": {"largest_r_pm_per_V": null, "largest_n3r_pm_per_V": null, "largest_n3r_over_the_permittivity_along_the_field_pm_per_V": null, "largest_electrons_part_pm_per_V": 0.04, "refractive_indices_for_light_polarised": {"across c": 1.358, "along c": 1.361}}, "structure": {"cell": {"a": 10.407, "c": 6.171}, "sites": [["Ba", "1a", 0, 0, 0], ["Ba", "2d", "1/3", "2/3", 0.5], ["B", "3g", 0.2486, 0, 0.5], ["P", "3f", 0.5623, 0, 0], ["F", "3f", 0.4098, 0, 0], ["F", "3f", 0.7174, 0, 0], ["F", "6i", 0.1717, 0, 0.3148], ["F", "6k", 0.1264, 0.39, 0.5], ["F", "12l", 0.1276, 0.6276, 0.1861]], "relaxed_in": "r²SCAN", "starting_structure": "a calculated one from the Materials Project"}, "ground_state": {"method": "r²SCAN", "program": "dft", "energy_above_hull_meV_per_atom": 0, "magnetic_order": "none"}, "notes_on_the_results": {"notes": ["No r is given. A vibration at Γ is imaginary, at 38i cm⁻¹, so in r²SCAN the crystal would distort, unless zero-point motion or heat holds it. The ions' response is given only at a minimum. That vibration's kinetic energy is 99% F. Moving the atoms along the vibration at 38i cm⁻¹ would lower the space group to P-6."]}, "run_times": {"this_property": ["r²SCAN DFPT Raman tensors and χ⁽²⁾ with their ground state (39 atoms, 12 k-points, further k-points of its own for the field's response): 2.3 min on 16 vCPUs (AMD EPYC).", "r²SCAN DFPT Γ-point phonons, permittivity and Born charges with their ground state (39 atoms, 36 k-points, further k-points of its own for the field's response): 2.6 min on 16 vCPUs (AMD EPYC).", "Together these used 78 vCPU-minutes."]}}